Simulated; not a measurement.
{"formula": "MnFe(PO4)2", "space_group": "P2_1/m", "property": "refractive index and optical absorption", "method": {"name": "r²SCAN+U by independent particles, moved to HSE06's gap, without excitons, local fields, phonons or spin–orbit coupling", "program": "dft", "known_error": "We have no test on magnets, and in our tests on 54 other crystals with direct gaps over 1.2 eV, it missed the refractive index measured below the gap by 3% on average."}, "notes": ["The onsets share the error of HSE06's gap. In our tests on 44 magnetic insulators of 3d metals, HSE06 missed the measured gap, mostly an edge of absorption, by 0.7 eV on average, and was usually too wide.", "The remaining notes are on the crystal's structure and ground state.", "In our tests on oxides, the gap in r²SCAN with a U missed measured ones by 0.5 eV on average, and was about as often too wide as too narrow.", "r²SCAN+U can choose the wrong magnetic order, or give one to a crystal that really has none."], "caution": "Some of these results are doubtful; see the notes after them.", "values": {"refractive_index_at_long_wavelengths": 1.87, "electronic_permittivity": 3.5, "refractive_index_at_589_nm": 1.95, "refractive_index_at_589_nm_by_polarisation": {"at 28° from a": 1.86, "along b": 1.97, "at 29° from c": 2.01}, "birefringence_at_long_wavelengths": 0.123, "birefringence_at_589_nm": 0.151, "abbe_number": null, "onset_of_direct_absorption_at_1_per_μm_eV": 2.71, "onset_above_band_gap_eV": 0.0, "onset_of_direct_absorption_at_10_per_μm_eV": 3.74, "direct_absorption_at_589_nm_per_μm": 0, "efficiency_of_an_ideal_solar_cell_0.5_μm_thick_by_direct_absorption_percent": 8.2}, "structure": {"cell": {"a": 4.793, "b": 5.856, "c": 9.741, "beta": 90.95}, "sites": [["Mn", "2e", 0.0749, 0.25, 0.2184], ["Fe", "2e", 0.4409, 0.25, 0.7227], ["P", "2e", 0.6085, 0.25, 0.4033], ["P", "2e", 0.8984, 0.25, 0.9079], ["O", "2e", 0.2081, 0.25, 0.8836], ["O", "2e", 0.2912, 0.25, 0.3777], ["O", "2e", 0.6593, 0.25, 0.5573], ["O", "2e", 0.8406, 0.25, 0.0616], ["O", "4f", 0.2552, 0.5473, 0.1651], ["O", "4f", 0.25, 0.5437, 0.6681]], "relaxed_in": "r²SCAN+U (U = 1.7 eV on Mn and 2.5 eV on Fe)", "starting_structure": "a calculated one from the Alexandria database"}, "ground_state": {"method": "r²SCAN+U", "program": "dft", "energy_above_hull_meV_per_atom": 10, "magnetic_order": "antiferromagnetic"}, "notes_on_the_results": {"notes": ["Every transition is moved up by 1.39 eV, which makes the least direct gap 2.71 eV, as in HSE06. That is also its band gap.", "The transition across r²SCAN+U's least direct gap is weak: its Kane energy 2|p|²/m is 0.25 eV, as a mean over polarisations. That is summed over the 2 transitions within about 0.03 eV of the lowest. No transition at that point up to 3.0 eV higher has a mean Kane energy of 1 eV.", "Some polarisation reaches 1 per μm at 2.71 eV, and at 3.65 eV all of them do, a spread of 0.94 eV. The first polarisation lies along b and the last at 33° from a, 90° apart.", "Up to 10 eV, the mean ε₂, smoothed by 0.1 eV, has peaks of 0.43 at 2.9 eV, 2.4 at 4.8 eV and 2.4 at 6.4 eV.", "The mean index rises by 0.0903 from 656 to 486 nm, for an Abbe number of 10.5, which doesn't count, since the crystal absorbs at or near those wavelengths.", "Sunlight (AM1.5G) offers 3.9 mA/cm² above the band gap of 2.71 eV, of which a film 500 nm thick on a mirror, with no reflection at its front, absorbs 3.7. With only the radiative loss of a perfect absorber with that gap, a film's efficiency would be 8.2%. That is as uncertain as the absorption near the edge.", "The shift exceeds the gap that it corrects, so the strength of the absorption near the edge is uncertain. Where that absorption is strong, the index is uncertain too, even at long wavelengths. In a magnet one shift for all transitions is crude, and those within an ion's own shell, which colour many such crystals, are missing."]}, "run_times": {"this_property": ["HSE06 single point with band energies (48 atoms, 18 k-points, bands at 4 k-points, spin-polarised): 67 s on 32 vCPUs (AMD EPYC).", "r²SCAN+U single point with independent-particle optics (48 atoms, 84 k-points, 42-point k-mesh for the optics, 344 bands, k·p interpolation between the k-points, spin-polarised): 2.6 min on 16 vCPUs (AMD EPYC).", "r²SCAN+U single point with independent-particle optics (48 atoms, 84 k-points, 1 k-point for the optics, 99 empty bands, spin-polarised): 2.2 min on 16 vCPUs (AMD EPYC).", "Together these used 1.9 vCPU-hours."]}}